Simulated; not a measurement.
{"formula": "PtAg4Zn5", "space_group": "P4/mmm", "property": "relaxed structure and formation energy", "method": {"name": "r²SCAN", "program": "dft", "known_error": "On alloys and other crystals with few anions or none in our tests, it missed measured formation enthalpies by 0.05 eV per atom and volumes by 1.5% on average. Its competing phases and elements may have used any of our builds. Put on one zero, their energies agreed within 0.13 meV per atom in nine of ten, but about one magnetic run in fifty ended in another state."}, "notes": ["A learned potential took the relaxation's first steps, and DFT finished it. No distortion of lower symmetry was looked for, except any that an order of spins or orbitals brings, so the crystal may be unstable against one.", "The values with spin–orbit coupling rest on a further run, with no atom moved. All the others leave it out.", "The hull is built from a list of measured and predicted phases of these elements, in the same method. Most of those were relaxed by a learned potential and then loosely by DFT, which in a few left the potential's cell as it was.", "In our tests the cohesive energies of 22 transition metals missed by 0.4 eV per atom on average, and a compound carries its elements' errors in proportion.", "The states at the Fermi level are averaged over about 0.1 eV.", "A label such as Ag1 counts that element's sites, in the structure's order.", "The formation energy is relative to fcc Pt, fcc Ag and hcp Zn.", "Our list of phases has no other structure of this formula, so none was compared."], "structure": {"cell": {"a": 2.891, "c": 18.267}, "sites": [["Pt", "1a", 0, 0, 0], ["Ag", "2g", 0, 0, 0.1961], ["Ag", "2g", 0, 0, 0.3988], ["Zn", "1d", 0.5, 0.5, 0.5], ["Zn", "2h", 0.5, 0.5, 0.0923], ["Zn", "2h", 0.5, 0.5, 0.2977]], "relaxed_in": "r²SCAN", "before_relaxation": {"source": "a calculated one from the Alexandria database", "space_group": "P4/mmm", "cell": {"a": 2.898, "c": 18.908}, "sites": [["Pt", "1a", 0, 0, 0], ["Ag", "2g", 0, 0, 0.1955], ["Ag", "2g", 0, 0, 0.3984], ["Zn", "1d", 0.5, 0.5, 0.5], ["Zn", "2h", 0.5, 0.5, 0.0915], ["Zn", "2h", 0.5, 0.5, 0.2969]]}}, "values": {"formation_energy_eV_per_atom": -0.148, "energy_above_hull_meV_per_atom": 51, "cohesive_energy_eV_per_atom": 2.6, "band_gap_eV": 0.0, "states_at_fermi_level_per_eV_per_atom": 0.26, "unenhanced_sommerfeld_coefficient_mJ_per_K2_per_mol_of_atoms": 0.61, "density_g_per_cm3": 10.37, "volume_Å3_per_atom": 15.27, "magnetic_order": "none", "formation_energy_with_spin_orbit_eV_per_atom": -0.142, "band_gap_with_spin_orbit_eV": 0.0, "states_at_fermi_level_with_spin_orbit_per_eV_per_atom": 0.26, "dimensions_of_bonding": 3, "is_polar": false, "nearest_neighbours_Å": {"Pt–Zn": 2.65, "Ag–Zn": 2.76}, "neighbours": {"Pt": "8 Zn at 2.65 Å and 4 Pt at 2.89 Å [cuboctahedron]", "Ag1": "8 Zn (4 at 2.76 and 4 at 2.79 Å) and 4 Ag at 2.89 Å [cuboctahedron]", "Ag2": "8 Zn at 2.76 Å and 4 Ag at 2.89 Å [cuboctahedron]", "Zn1": "8 Ag at 2.76 Å and 4 Zn at 2.89 Å [cuboctahedron]", "Zn2": "4 Pt at 2.65 Å, 4 Ag at 2.79 Å and 4 Zn at 2.89 Å [cuboctahedron]", "Zn3": "8 Ag at 2.76 Å and 4 Zn at 2.89 Å [cuboctahedron]"}, "shortest_distances_of_other_pairs_Å": {"Pt–Ag": 3.58}, "lowest_mixture_of_other_formulas": [{"formula": "Ag2Zn", "space_group": "P-62m", "share_of_atoms": 0.6, "formation_energy_eV_per_atom": -0.038, "structure_is_from": "Alexandria"}, {"formula": "PtZn3", "space_group": "I4/mmm", "share_of_atoms": 0.4, "formation_energy_eV_per_atom": -0.441, "structure_is_from": "the Materials Project"}], "energy_above_that_mixture_meV_per_atom": 51}, "notes_on_the_results": {"notes": ["No lower state came from starting with parallel or opposed spins."]}, "run_times": {"relaxation_and_ground_state": ["The learned potential PET-MAD, first guess at the structure, which DFT may not use (10 atoms): 13 s on 4 vCPUs (AMD EPYC).", "r²SCAN single point, 9 runs: from 8 s (10 atoms, 200 k-points, light settings) to 26 s (20 atoms, 100 k-points, spin-polarised, light settings) on 4 vCPUs (AMD EPYC), summing to 1.9 min.", "r²SCAN single point, 3 runs (20 atoms, spin-polarised, light settings): from 13 s to 15 s (both of those: 144 k-points) on 16 vCPUs (AMD EPYC), summing to 41 s.", "r²SCAN relaxation, 2 runs (10 atoms): 9 s (324 k-points, 4 steps) and 15 s (576 k-points, 6 steps) on 16 vCPUs (AMD EPYC).", "r²SCAN single point with band energies (10 atoms, 392 k-points, bands at 171 k-points): 12 s on 16 vCPUs (AMD EPYC).", "r²SCAN single point with density of states (10 atoms, 162 k-points, 1,296-point k-mesh for the density of states): 20 s on 4 vCPUs (AMD EPYC).", "r²SCAN+SOC single point with density of states (10 atoms, 162 k-points, 1,296-point k-mesh for the density of states): 21 s on 16 vCPUs (AMD EPYC).", "Together these used 36 vCPU-minutes."]}}